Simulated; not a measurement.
{"formula": "LaNiIrGa2", "space_group": "I-4m2", "property": "orbital make-up of the electronic states", "method": {"name": "r²SCAN, with Löwdin's projections of the states", "program": "our DFT code", "known_error": "In our tests on 61 crystals, our DFT code and VASP agreed within 0.05 eV on a centre and 1 point on a share nine times in ten, but another choice of orbitals often changes a share by 10 to 60% of itself, and typically moves a centre by 0.1 eV, or by 0.3 for an early metal's d and 0.7 for a metal's p."}, "notes": ["Our DFT code projects the states on free atoms' orbitals, made orthogonal by Löwdin's method, and our own script averages over energy, so counts and shares are approximate.", "A shell's centre is the mean energy of the middle 80% of its filled states, over all its element's atoms, and its marks are the means around their 10% and 90% points. Its count includes its share of the bonds, so a formally empty shell has one too.", "Energies are from the Fermi level, and states are counted down to −12 eV, or −17 for La 5d, Ga 4s and Ga 4p. A shell may have gaps between its marks, so its centre is a mean and needn't be a level. Weight in a distant band can pull a mark far out, and the centre too.", "Densities of states are of both spins, and are converged to about 5%, except beside narrow peaks and in dips. Those at the Fermi level are averaged over about 0.1 eV, so beside a steep edge they take in its tail.", "The rest of the states lies in shells that aren't named, such as most elements' outer s, or in no orbital, as between the atoms. Most metals' empty p shells aren't projected on, so their neighbours' counts and shares take in part of that weight.", "The d shell of La is wide enough to take in part of the neighbours' states, so its weight in the filled states and at the Fermi level can be too high.", "The f shell of La is empty in the free atom, so its count is mixed in from other states, and its weight in the filled states and at the Fermi level depends much on the projection.", "These states are calculated without spin–orbit coupling, which would split Ir 5d."], "caution": "The crystal's structure or ground state is in some doubt; see the notes after the results.", "structure": {"cell": {"a": 4.163, "c": 10.528}, "sites": [["La", "2a", 0, 0, 0], ["Ni", "2c", 0, 0.5, 0.25], ["Ir", "2d", 0, 0.5, 0.75], ["Ga", "4e", 0, 0, 0.3711]], "relaxed_in": "r²SCAN", "starting_structure": "a calculated one from the Alexandria database"}, "values": {"filled_shells": {"La 5d": {"electrons_per_atom": 2.1, "centre_eV": -2.71, "lower_mark_eV": -7.2, "upper_mark_eV": -0.3}, "La 4f": {"electrons_per_atom": 0.2, "centre_eV": -1.89, "lower_mark_eV": -4.8, "upper_mark_eV": -0.2}, "Ni 3d": {"electrons_per_atom": 8.8, "centre_eV": -1.96, "lower_mark_eV": -3.1, "upper_mark_eV": -1.3}, "Ir 5d": {"electrons_per_atom": 8.0, "centre_eV": -2.88, "lower_mark_eV": -4.7, "upper_mark_eV": -1.3}, "Ga 4s": {"electrons_per_atom": 1.1, "centre_eV": -7.04, "lower_mark_eV": -8.6, "upper_mark_eV": -2.8}, "Ga 4p": {"electrons_per_atom": 2.3, "centre_eV": -2.99, "lower_mark_eV": -6.2, "upper_mark_eV": -0.7}}, "states_at_the_fermi_level_per_eV_per_atom": 0.67, "mean_states_per_eV_per_atom_in_ranges_from_the_fermi_level": {"−1.5 to 0 eV": 0.63, "−0.3 to 0 eV": 0.48, "0 to 0.3 eV": 0.66, "0 to 1.5 eV": 0.63}, "shares_at_the_fermi_level_percent": {"La 5d": 30, "Ga 4p": 26, "Ni 3d": 16, "Ir 5d": 15, "La 4f": 3, "Ga 4s": 3, "the rest": 8}, "states_at_the_fermi_level_per_eV_per_atom_of_its_element": {"La 5d": 0.99, "La 4f": 0.093, "Ni 3d": 0.53, "Ir 5d": 0.49, "Ga 4s": 0.043, "Ga 4p": 0.44}}, "ground_state": {"method": "r²SCAN", "program": "our DFT code", "energy_above_hull_meV_per_atom": 34, "magnetic_order": "none"}, "notes_on_the_results": {"notes": ["Within 1.5 eV of the Fermi level the density of states, per eV and atom and averaged over about 0.1 eV, is highest (1.86) at the lower end of that range. Within 1.5 eV of the Fermi level it is lowest (0.34) at −1.00 eV.", "The remaining notes are on the crystal's structure and ground state.", "Another structure of this formula, one built by analogy with a form of LaNiRhGa₂, in space group P4/nmm, lies 33 meV per atom below the crystal."]}, "run_times": {"this_property": ["Our DFT code, r²SCAN single point with density of states (5 atoms, 9×9×9 k-mesh, 17×17×17 k-mesh for the density of states): 70 s on 4 vCPUs (Intel Xeon)."]}}